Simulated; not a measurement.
{"fragment": "RhCl(PF3)", "formula": "RhPClF3", "covered_by": "O*, 6 in the cell, or 6.0 a nm²", "face": "Rh(111)", "about": "Part of a network of reactions for the thermal atomic layer deposition of Rh on itself. The slab was cut from the crystal at rev-vdW-DF2's lattice (a = 3.811 Å), and is 6.6 Å thick, with its lowest 50% of atoms held. In rev-vdW-DF2's tests of this slab with Cl, CO and an adatom, a finer k-mesh than the energies' moved an energy of adsorption by up to 0.01 eV (0.6%), a wider cell (where the site was the same) by 0.04 eV (2.1%), and more held layers by 0.06 eV (3.0%), where the percentages are of those energies' mean size. The clean slab has no moment in rev-vdW-DF2, but r²SCAN+rVV10 has a magnetic state that is 3 meV an atom lower, which isn't used.", "method": "Plane-wave PAW DFT in our DFT code. rev-vdW-DF2 made the structures and vibrations, from starts that learned potentials proposed, and r²SCAN+rVV10, optB88-vdW and RPBE are single points on those structures. optB88-vdW is close kin to rev-vdW-DF2, so their agreement shows little. RPBE has no dispersion, so it binds large fragments too weakly, to the slab and to each other. A star marks what is adsorbed. Energies are electronic, with no zero-point energy unless they say so. PET-MAD ran with D3 dispersion. The slab is Rh64, with its lowest 32 atoms held, in a cell of 1.01 nm² by 25 Å, with a dipole correction. Its k-mesh is 2×2 shifted for structures and 3×3 shifted for energies, which are extrapolated from a Gaussian smearing of 0.2 eV. Each energy had a search for lower electronic states. rev-vdW-DF2's also tested for a magnet, and the other methods have spin only where it found one. In a bond or a structure the slab's atoms are marked (s) and the layer's (l), and z is from the slab's highest atom under the layer alone. Atoms count as bonded within 1.22 times the sum of their covalent radii plus 0.1 Å, and hollows of different stacking aren't told apart. Wavenumbers are with the slab held still, so by the reduced mass the stretch of a bond to one of its atoms is too low, by up to about half where that atom is much the lighter. The layer is held still too, so the stretch of a heavy atom's bond to one of its light atoms can be several times too low. The layer's copies are spectators, and whatever the equation names is added to them. Every structure has that same count, which stay whole on the slab but are arranged anew, and its energy is taken against the layer alone, as its own search arranged it, which needn't be the lowest way. What is added can squeeze the spectators into the rest of a small cell, which can cost more than on a wide face at this coverage. Only a metal atom that is added, bare or in a complex, may bond to spectators, and not if one of its ligands is their like. Any other bond to one counts as another species, and so as another step. Whether such a layer would form, or last at a process's temperature, isn't tested here.", "the_layer_alone_in_rev-vdW-DF2": {"copies_by_their_bonds": {"O to 3 Rh": 6}}, "known_errors": ["Against 9 binding energies of H, O and small molecules on Ru, Rh and Ir, derived from measurements, the mean absolute error was 0.33 eV (29% of the mean size) in rev-vdW-DF2, 0.49 (43%) in r²SCAN+rVV10, 0.33 (29%) in optB88-vdW and 0.29 (25%) in RPBE. In rev-vdW-DF2, all of them were too strong. RPBE's error is mostly that of NH₃ and two alkanes, which it binds too weakly or not at all. In rev-vdW-DF2, 7 differences between them of over 0.2 eV (0.61 on average) were 25% off, and 100% had the right sign. So rev-vdW-DF2 missed our pass mark (0.2 eV and 25%, with differences under 50% off and 85% right in sign). Trends between faces are barely tested. No measured case had a halogen, a precursor or a large ligand, or was on Mo or a compound.", "In all 26 whole reactions that were checked against tabulated enthalpies (of metal halides, carbonyls and RuO₄), all four methods put the way from the gaseous precursor to the film too far uphill, by a mean 1.6 to 1.9 eV a molecule (47% to 57% of the mean size). Their spread doesn't show this error, and how it's shared among the steps is unknown.", "That check is of clean faces. Among spectators only two values were checked, water's binding among O on Ru and CO's barrier to burning among O on Rh (with 0.44 of a layer, against the measured 0.5), and the mean absolute error was 0.18 eV (20% of the mean size) in rev-vdW-DF2, 0.33 (37%) in r²SCAN+rVV10, 0.18 (21%) in optB88-vdW and 0.27 (30%) in RPBE. These are too few for a pass.", "A lower arrangement may exist. A fragment that is no step's reactant has seldom had such a start.", "Of 161 random states and tops on covered faces, a search twice as long from another seed found one lower by over 0.1 eV for 29 (18%), by 1.12 eV at most, and only a higher one for 25. It found one for 1 of the 2 that had none.", "In 14 random cases with no spin in the narrower cells, VASP's r²SCAN+rVV10 gave the saddles' heights over their two ends within 0.008 eV of this program's on average (1.0% of their mean size), and 0.04 eV at worst."], "search": "The learned potential PET-MAD relaxed 56 starts, and then 32 changes to the lowest. Some were set aside, as it broke up (2 starts). Another learned potential relaxed the lowest again. DFT relaxed 4 of the proposed structures.", "reaction": "Rh(solid) + HCl(g) + 3 HF(g) + PH3(g) → RhCl(PF3)* + 3.5 H2(g)", "its_energy_eV": {"covered": {"rev-vdW-DF2": -2.31, "r²SCAN+rVV10": -2.82, "optB88-vdW": -2.6, "RPBE": -1.02, "range": "1.80 eV, 82% of their mean size (0.51 eV without RPBE)", "signs": "agree"}, "clean": {"rev-vdW-DF2": -3.21, "r²SCAN+rVV10": -3.85, "optB88-vdW": -3.43, "RPBE": -1.84}}, "rise_from_the_clean_face_eV": {"rev-vdW-DF2": 0.9, "r²SCAN+rVV10": 1.03, "optB88-vdW": 0.83, "RPBE": 0.83, "range": "0.20 eV, 22% of their mean size (0.20 eV without RPBE)", "signs": "agree"}, "in_rev-vdW-DF2": {"bonded": "Rh to 3 Rh; Cl to 1 Rh; Rh to a spectator's O", "bonded_on_the_clean_face": "Rh to 3 Rh; Cl to 1 Rh; P to 1 Rh", "bonds_to_the_slab_Å": {"Rh1–Rh(s)": [2.48, 2.96, 2.97], "Cl2–Rh(s)": [2.4]}, "own_bonds_Å": {"Rh1–Cl2": 2.38, "Rh1–P4": 2.15, "F3–P4": 1.57, "P4–F5": 1.56, "P4–F6": 1.57}, "bader_charge_e": 0.22, "bader_charges_e": {"Rh1": 0.4, "Cl2": -0.38, "F3": -0.79, "P4": 2.55, "F5": -0.78, "F6": -0.78}, "work_function_eV": {"the_layer_alone": 6.18, "with_it": 5.73}, "wavenumbers_cm-1": "36 44 50 72 117 140 151 202 207 220 260 267 344 355 496 836 854 870", "to_the_nearest_spectators_Å": ["Rh1–O(l) 1.98", "F5–O(l) 3.03", "Cl2–O(l) 3.13"], "structure_Å": "Rh1 0.00 0.00 2.06; Cl2 0.60 -2.30 2.26; F3 -2.61 -1.49 3.18; P4 -1.66 -0.25 3.39; F5 -2.73 0.89 3.48; F6 -1.37 -0.45 4.92; Rh(s) -0.73 -0.45 -0.27; Rh(s) 2.01 -0.38 -0.08; Rh(s) 0.67 1.91 -0.12; Rh(s) 0.63 -2.72 -0.10; O(l) -0.50 1.82 1.46; O(l) -4.62 0.32 1.18; O(l) 3.32 -1.21 1.17"}, "run_times": ["a search for a fragment's layers with the learned potential PET-MAD (84 atoms): 712 s on 16 vCPUs (AMD EPYC).", "anneals by molecular dynamics, and relaxations with a learned potential, and not DFT (70 atoms): 103 s on one shared H100.", "relaxations with a learned potential, and not DFT, 2 runs (70 to 76 atoms): 1 to 2 s each on one shared H100.", "rev-vdW-DF2 relaxation of a slab in our DFT code, 8 runs (70 to 76 atoms): 34 to 380 s each on 16 vCPUs (AMD EPYC, Intel Xeon).", "rev-vdW-DF2 single point on a slab in our DFT code, with a search for lower electronic states, 4 runs (70 to 76 atoms): 23 to 1,113 s each on 16 vCPUs (AMD EPYC, Intel Xeon).", "a search for a fragment's poses with the learned potential PET-MAD (70 atoms): 612 s on 16 vCPUs (AMD EPYC).", "a search for a fragment's poses among spectators with the learned potential PET-MAD (76 atoms): 177 s on 16 vCPUs (AMD EPYC).", "r²SCAN+rVV10 single point on a slab in our DFT code, with a search for lower electronic states, 2 runs (70 to 76 atoms): 111 to 127 s each on 16 vCPUs (AMD EPYC).", "optB88-vdW single point on a slab in our DFT code, with a search for lower electronic states, 2 runs (70 to 76 atoms): 43 to 91 s each on 16 vCPUs (AMD EPYC, Intel Xeon).", "RPBE single point on a slab in our DFT code, with a search for lower electronic states, 2 runs (70 to 76 atoms): 33 to 75 s each on 16 vCPUs (AMD EPYC, Intel Xeon).", "rev-vdW-DF2 force constants of an adsorbate by finite differences in our DFT code (76 atoms): 495 s on 16 vCPUs (AMD EPYC)."]}